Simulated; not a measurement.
{"formula": "MnTeSe", "space_group": "F-43m", "property": "magnetic ground state among collinear orders", "method": {"name": "r²SCAN", "program": "dft", "known_error": "On metals of V to Ni other than oxides and halides in our tests, it told rightly whether a magnet has a net moment or is an antiferromagnet in 82 of 96, made strong magnets' net moments 14% too large on average, and gave moments to 13 of 22 that have no magnetic order. Its competing phases and elements may have used any of our builds. Put on one zero, their energies agreed within 0.13 meV per atom in nine of ten, but about one magnetic run in fifty ended in another state."}, "notes": ["The moments are spins alone, and a site's is that within a sphere whose radius is about 0.4 of its atom's shortest bond.", "The values with spin–orbit coupling rest on a further run, with no atom moved and the spins started along c. All the others leave it out.", "Plain r²SCAN's moments in the antiferromagnetic metals that we tested were about right where the measured ones are large, but 1 to 2 μB too high where those are about 2 μB or less. Plain r²SCAN also gives moments, small or large, to many metals that have no magnetic order.", "r²SCAN's large moments on Mn made several metals' volumes over 5% too large in our tests."], "caution": "Some of these results are doubtful; see the notes after them.", "values": {"magnetic_order": "antiferromagnetic", "kind_of_order_is_decided_in_this_method": true, "net_moment_μB_per_formula_unit": 0.0, "site_moments_μB": {"Mn": [3.4, -3.4], "Te": [0.3, -0.3], "Se": [0.03, -0.03]}, "with_spin_orbit": {"sizes_of_spin_moments_μB": {"Mn": 3.41, "Te": 0.29}}, "without_it_on_the_same_k_points": {"sizes_of_spin_moments_μB": {"Mn": 3.4, "Te": 0.3}}, "list_of_orders": [{"order": "the ground state's order (spins opposed in 2/3 of the Mn–Mn pairs at 3.51 Å, none at 4.01 Å and 2/3 at 6.51 Å)", "energy_meV_per_magnetic_atom": -9.7}, {"order": "parallel spins", "energy_meV_per_magnetic_atom": 0}, {"order": "spins opposed in half of the Mn–Mn pairs at 3.51 Å, half at 4.01 Å and half at 6.51 Å", "energy_meV_per_magnetic_atom": 31}, {"order": "spins opposed in 2/3 of the Mn–Mn pairs at 3.51 Å, 2/3 at 4.01 Å and 1/3 at 6.51 Å", "energy_meV_per_magnetic_atom": 31}]}, "structure": {"cell": {"a": 10.592}, "sites": [["Mn", "16e", 0.1134, 0.1134, 0.1134], ["Te", "16e", 0.3699, 0.3699, 0.3699], ["Se", "16e", 0.879, 0.879, 0.879]], "relaxed_in": "r²SCAN", "starting_structure": "a calculated one from the Open Quantum Materials Database"}, "ground_state": {"method": "r²SCAN", "program": "dft", "energy_above_hull_meV_per_atom": 83}, "notes_on_the_results": {"notes": ["By their coarse meshes of k-points, the list's energies can be several meV off.", "Spins are opposed in 2/3 of the Mn–Mn pairs at 3.40 Å and in none at 4.09 Å. The spins form (100) layers 2.4 to 2.9 Å apart, two up and two down.", "This is the lowest state found from six collinear starts. The list's distances and energies, per Mn, are from rougher runs with fewer k-points, on the structure relaxed from parallel spins. With the two compared states relaxed and with the full k-points, this state lies 27 meV per Mn below parallel spins. The list leaves out further states, from +42 up.", "In its magnetic order, a distortion strains the crystal by up to 2.0% and shifts atoms by up to 0.07 Å, which is averaged out in the structure that is given.", "The ground state's bands, in r²SCAN, touch or overlap only slightly, and that functional can close a real gap.", "Spin–orbit coupling takes the ground state's density of states at the Fermi level from 0.15 to 0.22 per eV per atom."]}}